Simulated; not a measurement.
{"formula": "Na2CoPd2O6", "space_group": "C2/m", "property": "relaxed structure and formation energy", "method": {"name": "r²SCAN+U (U = 2.3 eV on Co)", "program": "dft", "known_error": "On oxides and halides with a U in our tests, it missed measured formation enthalpies by 0.03 eV per atom and volumes by 1% on average. Its competing phases and elements may have used any of our builds. Put on one zero, their energies agreed within 0.13 meV per atom in nine of ten, but about one magnetic run in fifty ended in another state."}, "notes": ["The hull is built from a list of measured and predicted phases of these elements, in the same method. Most of those were relaxed by a learned potential and then loosely by DFT, which in a few left the potential's cell as it was.", "The energies of the metals with a U, and of O₂, F₂ and Cl₂, each have a shift that is fitted to measured formation enthalpies.", "A label such as O1 counts that element's sites, in the structure's order.", "The formation energy is relative to bcc Na, Co's fitted energy, fcc Pd (ferromagnetic in r²SCAN, unlike the real metal; the moments lower that metal by about 10 meV per Pd atom) and O₂'s fitted energy.", "Our list of phases has no other structure of this formula, so none was compared.", "Its gap is called direct or indirect in the zone of the magnetic cell, which is twice as large as the crystal's primitive cell and folds its bands.", "In our tests on oxides, the gap in r²SCAN with a U missed measured ones by 0.5 eV on average, and was about as often too wide as too narrow.", "r²SCAN+U can choose the wrong magnetic order, or give one to a crystal that really has none."], "caution": "Some of these results are doubtful; see the notes after them.", "structure": {"cell": {"a": 5.233, "b": 9.195, "c": 5.642, "beta": 107.84}, "sites": [["Na", "4g", 0, 0.1637, 0], ["Co", "2c", 0, 0, 0.5], ["Pd", "4h", 0, 0.3347, 0.5], ["O", "4i", 0.2737, 0, 0.3059], ["O", "8j", 0.2343, 0.1754, 0.6953]], "relaxed_in": "r²SCAN+U (U = 2.3 eV on Co)", "before_relaxation": {"source": "a calculated one from the Alexandria database", "space_group": "C2/m", "cell": {"a": 5.382, "b": 9.017, "c": 5.743, "beta": 108.7}, "sites": [["Na", "4g", 0, 0.1697, 0], ["Co", "2c", 0, 0, 0.5], ["Pd", "4h", 0, 0.3346, 0.5], ["O", "4i", 0.2456, 0, 0.3123], ["O", "8j", 0.2172, 0.1617, 0.6911]]}}, "values": {"formation_energy_eV_per_atom": -1.165, "energy_above_hull_meV_per_atom": 0, "band_gap_eV": 1.2, "gap_is_direct": false, "least_direct_gap_eV": 1.27, "density_g_per_cm3": 5.32, "volume_Å3_per_atom": 11.75, "magnetic_order": "antiferromagnetic", "kind_of_order_is_decided_in_this_method": true, "net_moment_μB_per_formula_unit": 0.0, "dimensions_of_bonding": 3, "is_polar": false, "nearest_neighbours_Å": {"Pd–O": 2.01, "Co–O": 2.05, "Na–O": 2.37}, "neighbours": {"Na": "6 O (2 at 2.37 and 4 at 2.40 Å) [NaO₆ octahedron, angles 77 to 103°]", "Co": "6 O (2 at 2.05 and 4 at 2.12 Å) [CoO₆ octahedron, angles 81 to 99°]", "Pd": "6 O (2 at 2.01, 2 at 2.02 and 2 at 2.03 Å) [PdO₆ octahedron, angles 82 to 97°]", "O1": "2 Pd at 2.03 Å, 1 Co at 2.05 Å and 2 Na at 2.40 Å", "O2": "2 Pd at 2.01 and 2.02 Å, 1 Co at 2.12 Å and 2 Na at 2.37 and 2.40 Å"}, "shortest_distances_of_other_pairs_Å": {"Na–Na": 3.01, "Co–Pd": 3.03, "Pd–Pd": 3.04, "Na–Co": 3.2, "Na–Pd": 3.21}, "lowest_mixture_of_other_formulas": [{"formula": "Na2PdO3", "space_group": "Fddd", "share_of_atoms": 0.436, "formation_energy_eV_per_atom": -1.326, "structure_is_by_analogy": true}, {"formula": "NaPd3O6", "space_group": "P2/m", "share_of_atoms": 0.303, "formation_energy_eV_per_atom": -0.841, "structure_is_from": "our own calculations"}, {"formula": "Co3O4", "space_group": "Fd-3m", "share_of_atoms": 0.212, "formation_energy_eV_per_atom": -1.309, "structure_is_from": "the Materials Project"}, {"formula": "NaPd3O4", "space_group": "Pm-3n", "share_of_atoms": 0.049, "formation_energy_eV_per_atom": -0.965, "structure_is_from": "the Materials Project"}], "energy_above_that_mixture_meV_per_atom": -7}, "notes_on_the_results": {"notes": ["DFT reaches this structure both by itself and after a learned potential has taken the relaxation's first steps. No distortion of lower symmetry was looked for, except any that an order of spins or orbitals brings, so the crystal may be unstable against one.", "The lowest orders that were compared lie within 1 meV per magnetic atom of each other, so in this method the crystal would order only below about 10 K, if at all, unless other pairs of spins couple more strongly.", "Through its 6 O, Na shares edges with 3 Na, 2 Co and 4 Pd, and corners with 2 Co and 4 Pd. Through its 6 O, Co shares edges with 4 Na and 6 Pd, and corners with 4 Na. Through its 6 O, Pd shares edges with 4 Na, 3 Co and 3 Pd, and corners with 4 Na.", "Occupations of the d shells' natural orbitals, out of 1 for each spin, with U = 2.3 eV on Co: Co, majority 1.00 × 3, 0.99 × 2 and minority 0.98 × 2, 0.14, 0.12, 0.04.", "The electrons with a U may settle in several states, and this is the lowest that a search found in this cell."]}, "run_times": {"relaxation_and_ground_state": ["The learned potential PET-OMat, first guess at the structure, which DFT may not use (11 atoms): 7 s on 4 vCPUs (Intel Xeon).", "r²SCAN+U single point, 25 runs: from 6 s (11 atoms, 45 k-points, light settings) to 42 s (11 atoms, 84 k-points, spin-polarised) on 4 vCPUs (Intel Xeon), summing to 8.9 min.", "r²SCAN+U single point, 34 runs: from 7 s (11 atoms, 800 k-points) to 77 s (22 atoms, 168 k-points, spin-polarised) on 16 vCPUs, summing to 11 min.", "r²SCAN+U search for the lowest filling of the orbitals, 6 runs (spin-polarised, light settings): from 17 s (22 atoms, 12 k-points) to 8.1 min (11 atoms, 3×3×3 k-mesh) on 4 vCPUs (Intel Xeon), summing to 15 min.", "r²SCAN+U relaxation, 9 runs: from 13 s (11 atoms, 80 k-points, spin-polarised, 6 steps) to 72 s (11 atoms, 800 k-points, spin-polarised, 2 steps) on 16 vCPUs, summing to 4.8 min.", "r²SCAN+U relaxation (11 atoms, 80 k-points, 8 steps): 21 s on 4 vCPUs (Intel Xeon).", "r²SCAN+U single point with band energies, 3 runs (22 atoms, 144 k-points, spin-polarised): from 9 s (bands at 20 k-points) to 31 s (bands at 85 k-points) on 16 vCPUs, summing to 67 s.", "Together these used 6.1 vCPU-hours."]}}